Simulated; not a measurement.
{"formula": "MnS", "space_group": "P6_3mc", "property": "infrared spectrum", "method": {"name": "r²SCAN, from the harmonic vibrations at Γ and the Born charges, with those charges from Berry phases, and with the electronic permittivity in HSE06", "program": "dft", "known_error": "In our tests of r²SCAN on 200 measured infrared and Raman lines of 41 crystals, half of the frequencies were within 1.6% and nine in ten within 7%, soft ones worst, but no intensity was compared with a measurement; none of those tests was on a magnet."}, "notes": ["In our tests HSE06's electronic permittivity was 5% below the measured one in MnO, and 7 to 25% below PBEsol+U's in four oxides.", "By symmetry, the optical modes are 2E2, seen in Raman spectra alone; A1 + E1, seen in both Raman and infrared spectra; and 2B1, seen in neither.", "Only a few kinds of bond are examined in naming a mode's motion, so it may also stretch others.", "The magnetic order has less symmetry than the atoms, and the modes are averaged over its domains, so any splitting that it causes is left out.", "The lines are at their harmonic, transverse frequencies. Stability away from Γ wasn't calculated. Intensities are areas, averaged over directions and for a mole of the formula as it's written. A relative one has the largest as 100, and is null where symmetry forbids the line. Brackets give the direction of the field that is absorbed. Only the main shares of the kinetic energy are given.", "The remaining notes are on the crystal's structure and ground state.", "r²SCAN can choose the wrong magnetic order, or give one to a crystal that really has none."], "caution": "The crystal's structure or ground state is in some doubt; see the notes after the results.", "structure": {"cell": {"a": 3.92, "c": 6.426}, "sites": [["Mn", "2b", "1/3", "2/3", 0], ["S", "2b", "1/3", "2/3", 0.3744]], "relaxed_in": "r²SCAN", "starting_structure": "a calculated one from the Materials Project"}, "values": {"infrared_active_lines": 2, "strongest_line_cm-1": 285, "its_intensity_km_per_mol": 338, "total_intensity_km_per_mol": 527, "highest_polar_longitudinal_frequency_cm-1": 350, "lines": [{"frequency_cm-1": 63, "symmetry": "E2", "relative_intensity": null, "raman_active": true, "kinetic_energy": "Mn 68%, S 32%"}, {"frequency_cm-1": 190, "symmetry": "B1", "relative_intensity": null, "raman_active": false, "kinetic_energy": "Mn 88%"}, {"frequency_cm-1": 280, "symmetry": "A1 (∥ c)", "relative_intensity": 56, "raman_active": true, "kinetic_energy": "S 63%, Mn 37%", "motion": "stretches Mn–S"}, {"frequency_cm-1": 285, "symmetry": "E1 (⊥ c)", "relative_intensity": 100, "raman_active": true, "kinetic_energy": "S 63%, Mn 37%", "motion": "stretches Mn–S"}, {"frequency_cm-1": 287, "symmetry": "E2", "relative_intensity": null, "raman_active": true, "kinetic_energy": "S 68%, Mn 32%", "motion": "stretches Mn–S"}, {"frequency_cm-1": 304, "symmetry": "B1", "relative_intensity": null, "raman_active": false, "kinetic_energy": "S 88%"}]}, "ground_state": {"method": "r²SCAN", "program": "dft", "energy_above_hull_meV_per_atom": 0, "magnetic_order": "antiferromagnetic"}, "notes_on_the_results": {"notes": ["The Born charges, as means over directions and each element's atoms, are 1.91 for Mn and −1.91 for S.", "The remaining notes are on the crystal's structure and ground state.", "In its magnetic order, a distortion strains the crystal by up to 0.3%, which is averaged out in the structure that is given.", "Without a U, the gap in r²SCAN of a compound with moments on an open d shell can be several times too narrow."]}, "run_times": {"this_property": ["r²SCAN finite-difference Γ-point phonons with their ground state (16 atoms, 48 k-points, spin-polarised): 2.7 min on 16 vCPUs (AMD EPYC).", "r²SCAN single point with Berry-phase polarisation, 13 runs (16 atoms, 100 k-points, spin-polarised): 12 to 27 s each on 16 vCPUs (AMD EPYC), summing to 5.2 min.", "HSE06 single point (16 atoms, 3×3×3 k-mesh, spin-polarised): 36 s on 16 vCPUs (AMD EPYC).", "HSE06 DFPT permittivity and Born charges with their ground state (16 atoms, 3×3×3 k-mesh, further k-points of its own for the field's response, spin-polarised): 4.5 min on 32 vCPUs (AMD EPYC).", "Together these used 4.7 vCPU-hours."]}}